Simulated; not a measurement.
{"series": "added Cl, on bare Ti(0001)", "what_changes": "the coverage", "about": "These values are gathered from the members' own records, and the series may have further members that aren't given here. A pair of members is compared in the methods that have both. The methods disagree on it if two put it in opposite orders, each by more than any stated margin, and it's otherwise too close to tell if one is within that margin. Signs are counted likewise. A percentage is null where the mean size is within the margin. Agreement between methods doesn't show that they're right.", "quantities": [{"quantity": "the mean energy of 1/2 Cl₂(g) → Cl(surface), in eV", "methods_and_checks": ["r²SCAN+rVV10, on the lowest structures that a search on learned potentials and DFT's relaxations found. A mean or a change counts from the starting surface. RPBE and rev-vdW-DF2 are single points on the r²SCAN+rVV10 structures and lattice, and of those only rev-vdW-DF2 has dispersion. The cell keeps the untreated lattice, so a modified layer can be strained. Energies have no zero-point, thermal or spin–orbit terms, and none is a barrier. Against measurements, r²SCAN+rVV10 overbound atoms on metals by a mean 12% of their bonds (28% for halogens), where RPBE erred by 5%, and its shifts of levels were off by 38%. Both missed our marks."], "members": [{"member": "1.1 per nm², or 1/12 for each (1×1) cell of the unreconstructed face", "note": "The added atoms lie on the surface, and break none of its back bonds. Its own record lists a doubt.", "r²SCAN+rVV10": -3.96, "RPBE": -3.29, "rev-vdW-DF2": -3.74}, {"member": "3.4 per nm², or 1/4 for each (1×1) cell of the unreconstructed face", "note": "The added atoms lie on the surface, and break none of its back bonds. Its own record lists a doubt.", "r²SCAN+rVV10": -3.97, "RPBE": -3.3, "rev-vdW-DF2": -3.77}, {"member": "4.5 per nm², or 1/3 for each (1×1) cell of the unreconstructed face", "note": "The added atoms lie on the surface, and break none of its back bonds. Its own record lists a doubt.", "r²SCAN+rVV10": -3.95, "RPBE": -3.24, "rev-vdW-DF2": -3.73}, {"member": "6.7 per nm², or 1/2 for each (1×1) cell of the unreconstructed face", "note": "The added atoms lie on the surface, and break none of its back bonds. Its own record lists a doubt.", "r²SCAN+rVV10": -3.91, "RPBE": -3.18, "rev-vdW-DF2": -3.69}, {"member": "10.1 per nm², or 3/4 for each (1×1) cell of the unreconstructed face", "note": "The added atoms lie on the surface, and break none of its back bonds. Its own record lists a doubt.", "r²SCAN+rVV10": -3.72, "RPBE": -2.91, "rev-vdW-DF2": -3.49}, {"member": "13.5 per nm², or 1 for each (1×1) cell of the unreconstructed face", "note": "The added atoms lie on the surface, and break none of its back bonds. Its own record lists a doubt.", "r²SCAN+rVV10": -3.42, "RPBE": -2.52, "rev-vdW-DF2": -3.19}, {"member": "20.2 per nm², or 3/2 for each (1×1) cell of the unreconstructed face", "note": "Back bonds broken in the cell: 36. Added atoms that lie beneath a neighbour: 11. Atoms other than H, N, O, S and halogens that lie over 1.2 Å from the starting places that they best match: 9 Ti (up to 4.6 Å; 6 lifted by over 1.5 Å, and at most 3.6). With so many moved, another matching of the atoms could give far fewer broken and new bonds. New bonds among the surface's own atoms: 8 Ti–Ti. Its own record lists a doubt.", "r²SCAN+rVV10": -3.05, "RPBE": -2.29, "rev-vdW-DF2": -2.8}], "agreement": {"margin": 0.03, "all methods": {"on_each_member's_sign": {"agree": 7, "disagree": 0}, "on_each_pair's_order": {"agree": 18, "disagree": 0, "too_close_to_tell": 3}}, "RPBE against r²SCAN+rVV10": {"on_each_member's_sign": {"agree": 7, "disagree": 0}, "on_each_pair's_order": {"agree": 18, "disagree": 0, "too_close_to_tell": 3}, "mean_difference": 0.75, "mean_absolute_difference_as_percent_of_the_mean_size": 20.2, "mean_absolute_difference_in_changes_between_members_as_percent_of_their_mean_size": 25.1}, "rev-vdW-DF2 against r²SCAN+rVV10": {"on_each_member's_sign": {"agree": 7, "disagree": 0}, "on_each_pair's_order": {"agree": 18, "disagree": 0, "too_close_to_tell": 3}, "mean_difference": 0.224, "mean_absolute_difference_as_percent_of_the_mean_size": 6.0, "mean_absolute_difference_in_changes_between_members_as_percent_of_their_mean_size": 4.4}}}, {"quantity": "the change of the work function, in eV", "methods_and_checks": [{"for": ["1.1 per nm², or 1/12 for each (1×1) cell of the unreconstructed face", "3.4 per nm², or 1/4 for each (1×1) cell of the unreconstructed face", "4.5 per nm², or 1/3 for each (1×1) cell of the unreconstructed face", "6.7 per nm², or 1/2 for each (1×1) cell of the unreconstructed face", "10.1 per nm², or 3/4 for each (1×1) cell of the unreconstructed face", "13.5 per nm², or 1 for each (1×1) cell of the unreconstructed face"], "about": "r²SCAN+rVV10, on the lowest structures that a search on learned potentials and DFT's relaxations found. A mean or a change counts from the starting surface. RPBE and rev-vdW-DF2 are single points on the r²SCAN+rVV10 structures and lattice, and of those only rev-vdW-DF2 has dispersion. The cell keeps the untreated lattice, so a modified layer can be strained. Energies have no zero-point, thermal or spin–orbit terms, and none is a barrier. Against measurements, r²SCAN+rVV10 overbound atoms on metals by a mean 12% of their bonds (28% for halogens), where RPBE erred by 5%, and its shifts of levels were off by 38%. Both missed our marks."}, {"for": ["20.2 per nm², or 3/2 for each (1×1) cell of the unreconstructed face"], "about": "r²SCAN+rVV10, on the lowest structures that a search on learned potentials and DFT's relaxations found. A mean or a change counts from the starting surface. RPBE and rev-vdW-DF2 are single points on the r²SCAN+rVV10 structures and lattice, and of those only rev-vdW-DF2 has dispersion. The cell keeps the untreated lattice, so a modified layer can be strained. Energies have no zero-point, thermal or spin–orbit terms, and none is a barrier. Against measurements, r²SCAN+rVV10 overbound atoms on metals by a mean 12% of their bonds (28% for halogens), where RPBE erred by 5%, and its shifts of levels were off by 38%. Both missed our marks. A rebuilt layer's shift of levels depends on the structure that its search ended in, which all the methods share. In 76 such layers a second search moved it by a mean 22% (0.24 eV) in r²SCAN+rVV10, and by up to 2 eV, with a change of sign. It moved 78 plain overlayers' shifts by a mean 4%, and seven of those by 0.05 to 0.5 eV."}], "members": [{"member": "1.1 per nm², or 1/12 for each (1×1) cell of the unreconstructed face", "note": "Its own record lists a doubt.", "r²SCAN+rVV10": -0.02, "RPBE": -0.04, "rev-vdW-DF2": -0.09}, {"member": "3.4 per nm², or 1/4 for each (1×1) cell of the unreconstructed face", "note": "Its own record lists a doubt.", "r²SCAN+rVV10": -0.02, "RPBE": -0.11, "rev-vdW-DF2": -0.27}, {"member": "4.5 per nm², or 1/3 for each (1×1) cell of the unreconstructed face", "note": "Its own record lists a doubt.", "r²SCAN+rVV10": -0.06, "RPBE": -0.13, "rev-vdW-DF2": -0.29}, {"member": "6.7 per nm², or 1/2 for each (1×1) cell of the unreconstructed face", "note": "Its own record lists a doubt.", "r²SCAN+rVV10": 0.13, "RPBE": -0.05, "rev-vdW-DF2": -0.22}, {"member": "10.1 per nm², or 3/4 for each (1×1) cell of the unreconstructed face", "note": "Its own record lists a doubt.", "r²SCAN+rVV10": 0.05, "RPBE": -0.11, "rev-vdW-DF2": -0.26}, {"member": "13.5 per nm², or 1 for each (1×1) cell of the unreconstructed face", "note": "Its own record lists a doubt.", "r²SCAN+rVV10": 0.09, "RPBE": -0.13, "rev-vdW-DF2": -0.27}, {"member": "20.2 per nm², or 3/2 for each (1×1) cell of the unreconstructed face", "note": "Its own record lists a doubt.", "r²SCAN+rVV10": 0.78, "RPBE": 0.49, "rev-vdW-DF2": 0.28}], "agreement": {"margin": 0.03, "all methods": {"on_each_member's_sign": {"agree": 2, "disagree": 3, "too_close_to_tell": 2}, "on_each_pair's_order": {"agree": 11, "disagree": 3, "too_close_to_tell": 7}}, "RPBE against r²SCAN+rVV10": {"on_each_member's_sign": {"agree": 2, "disagree": 3, "too_close_to_tell": 2}, "on_each_pair's_order": {"agree": 11, "disagree": 2, "too_close_to_tell": 8}, "mean_difference": -0.147, "mean_absolute_difference_as_percent_of_the_mean_size": 89.6, "mean_absolute_difference_in_changes_between_members_as_percent_of_their_mean_size": 41.0}, "rev-vdW-DF2 against r²SCAN+rVV10": {"on_each_member's_sign": {"agree": 2, "disagree": 3, "too_close_to_tell": 2}, "on_each_pair's_order": {"agree": 11, "disagree": 3, "too_close_to_tell": 7}, "mean_difference": -0.296, "mean_absolute_difference_as_percent_of_the_mean_size": 180.0, "mean_absolute_difference_in_changes_between_members_as_percent_of_their_mean_size": 56.3}}}, {"quantity": "the energy to take off Ti(g), in eV", "methods_and_checks": ["r²SCAN+rVV10. Each value is one local removal from the lowest structure that a search found, with ligands from within 5 Å. What stays behind was only relaxed, so a value is an upper bound, and can jump by several eV between members with the atom that was within reach and how well its hole heals. All the methods share those structures, so their agreement doesn't make such a jump a trend in etching. None has been checked against a measurement. RPBE and rev-vdW-DF2 are single points on the r²SCAN+rVV10 structures and lattice, and of those only rev-vdW-DF2 has dispersion. The cell keeps the untreated lattice, so a modified layer can be strained. Energies have no zero-point, thermal or spin–orbit terms, and none is a barrier."], "members": [{"member": "1.1 per nm², or 1/12 for each (1×1) cell of the unreconstructed face", "note": "Bonds cut: 9 Ti–Ti and 1 Ti–Cl. Its own record lists a doubt.", "r²SCAN+rVV10": 6.08, "RPBE": 5.59, "rev-vdW-DF2": 6.19}, {"member": "3.4 per nm², or 1/4 for each (1×1) cell of the unreconstructed face", "note": "Bonds cut: 9 Ti–Ti and 1 Ti–Cl. Its own record lists a doubt.", "r²SCAN+rVV10": 6.09, "RPBE": 5.69, "rev-vdW-DF2": 6.37}, {"member": "4.5 per nm², or 1/3 for each (1×1) cell of the unreconstructed face", "note": "Bonds cut: 9 Ti–Ti and 1 Ti–Cl. Its own record lists a doubt.", "r²SCAN+rVV10": 5.79, "RPBE": 5.37, "rev-vdW-DF2": 6.08}, {"member": "6.7 per nm², or 1/2 for each (1×1) cell of the unreconstructed face", "note": "Bonds cut: 9 Ti–Ti and 3 Ti–Cl. Its own record lists a doubt.", "r²SCAN+rVV10": 5.81, "RPBE": 5.31, "rev-vdW-DF2": 6.08}, {"member": "10.1 per nm², or 3/4 for each (1×1) cell of the unreconstructed face", "note": "Bonds cut: 7 Ti–Ti and 2 Ti–Cl. Its own record lists a doubt.", "r²SCAN+rVV10": 6.35, "RPBE": 5.77, "rev-vdW-DF2": 6.67}, {"member": "13.5 per nm², or 1 for each (1×1) cell of the unreconstructed face", "note": "Bonds cut: 9 Ti–Ti and 3 Ti–Cl. Its own record lists a doubt.", "r²SCAN+rVV10": 7.56, "RPBE": 6.99, "rev-vdW-DF2": 7.97}, {"member": "20.2 per nm², or 3/2 for each (1×1) cell of the unreconstructed face", "note": "Bonds cut: 4 Ti–Ti and 4 Ti–Cl. Its own record lists a doubt.", "r²SCAN+rVV10": 5.59, "RPBE": 4.8, "rev-vdW-DF2": 6.04}], "agreement": {"margin": 0.03, "all methods": {"on_each_member's_sign": {"agree": 7, "disagree": 0}, "on_each_pair's_order": {"agree": 19, "disagree": 0, "too_close_to_tell": 2}}, "RPBE against r²SCAN+rVV10": {"on_each_member's_sign": {"agree": 7, "disagree": 0}, "on_each_pair's_order": {"agree": 19, "disagree": 0, "too_close_to_tell": 2}, "mean_difference": -0.536, "mean_absolute_difference_as_percent_of_the_mean_size": 8.7, "mean_absolute_difference_in_changes_between_members_as_percent_of_their_mean_size": 21.5}, "rev-vdW-DF2 against r²SCAN+rVV10": {"on_each_member's_sign": {"agree": 7, "disagree": 0}, "on_each_pair's_order": {"agree": 19, "disagree": 0, "too_close_to_tell": 2}, "mean_difference": 0.304, "mean_absolute_difference_as_percent_of_the_mean_size": 4.9, "mean_absolute_difference_in_changes_between_members_as_percent_of_their_mean_size": 18.3}}}, {"quantity": "the energy to take off TiCl₄(g), in eV", "methods_and_checks": ["r²SCAN+rVV10. Each value is one local removal from the lowest structure that a search found, with ligands from within 5 Å. What stays behind was only relaxed, so a value is an upper bound, and can jump by several eV between members with the atom that was within reach and how well its hole heals. All the methods share those structures, so their agreement doesn't make such a jump a trend in etching. None has been checked against a measurement. RPBE and rev-vdW-DF2 are single points on the r²SCAN+rVV10 structures and lattice, and of those only rev-vdW-DF2 has dispersion. The cell keeps the untreated lattice, so a modified layer can be strained. Energies have no zero-point, thermal or spin–orbit terms, and none is a barrier."], "members": [{"member": "4.5 per nm², or 1/3 for each (1×1) cell of the unreconstructed face", "note": "Bonds cut: 9 Ti–Ti and 10 Ti–Cl. It had 2 of its 4 ligands, and took 2 from other atoms. Its own record lists a doubt.", "r²SCAN+rVV10": 8.21, "RPBE": 5.6, "rev-vdW-DF2": 7.53}, {"member": "6.7 per nm², or 1/2 for each (1×1) cell of the unreconstructed face", "note": "Bonds cut: 8 Ti–Ti and 11 Ti–Cl. It had 1 of its 4 ligands, and took 3 from other atoms. Its own record lists a doubt.", "r²SCAN+rVV10": 7.95, "RPBE": 5.33, "rev-vdW-DF2": 7.53}, {"member": "10.1 per nm², or 3/4 for each (1×1) cell of the unreconstructed face", "note": "Bonds cut: 7 Ti–Ti and 10 Ti–Cl. It had 2 of its 4 ligands, and took 2 from other atoms. Its own record lists a doubt.", "r²SCAN+rVV10": 6.28, "RPBE": 3.06, "rev-vdW-DF2": 5.94}, {"member": "13.5 per nm², or 1 for each (1×1) cell of the unreconstructed face", "note": "Bonds cut: 9 Ti–Cl and 9 Ti–Ti. It had 3 of its 4 ligands, and took 1 from other atoms. Its own record lists a doubt.", "r²SCAN+rVV10": 3.74, "RPBE": -0.07, "rev-vdW-DF2": 3.66}, {"member": "20.2 per nm², or 3/2 for each (1×1) cell of the unreconstructed face", "note": "Bonds cut: 2 Ti–Ti and 8 Ti–Cl. It had 4 of its 4 ligands already. Its own record lists a doubt.", "r²SCAN+rVV10": 2.32, "RPBE": -0.4, "rev-vdW-DF2": 1.76}], "agreement": {"margin": 0.03, "all methods": {"on_each_member's_sign": {"agree": 3, "disagree": 2}, "on_each_pair's_order": {"agree": 9, "disagree": 0, "too_close_to_tell": 1}}, "RPBE against r²SCAN+rVV10": {"on_each_member's_sign": {"agree": 3, "disagree": 2}, "on_each_pair's_order": {"agree": 10, "disagree": 0}, "mean_difference": -3.0, "mean_absolute_difference_as_percent_of_the_mean_size": 52.6, "mean_absolute_difference_in_changes_between_members_as_percent_of_their_mean_size": 18.8}, "rev-vdW-DF2 against r²SCAN+rVV10": {"on_each_member's_sign": {"agree": 5, "disagree": 0}, "on_each_pair's_order": {"agree": 9, "disagree": 0, "too_close_to_tell": 1}, "mean_difference": -0.416, "mean_absolute_difference_as_percent_of_the_mean_size": 7.3, "mean_absolute_difference_in_changes_between_members_as_percent_of_their_mean_size": 8.9}}}]}